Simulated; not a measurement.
{"formula": "Eu6In2NH", "space_group": "Fm-3m", "property": "Bader charges", "method": {"name": "r²SCAN+rVV10, with Bader's analysis of the density", "program": "our DFT code", "known_error": "In our tests on over 100 crystals, our DFT code's and VASP's mean charges of an element differed by 0.01 e in the median, and by about 0.3 e at most, in perchlorates, where our DFT code's match a calculation with all the electrons."}, "notes": ["A Bader charge is not an oxidation state: in a salt it's usually smaller, and in an alloy it also counts how the atoms share the space.", "Our own script averages the atoms' charges, and gives any maximum of the density on a bond between two like atoms of a non-metal or metalloid to those atoms.", "Electrons between the atoms, as in an electride, count as an atom's unless the density has a maximum there.", "The remaining notes are on the crystal's structure and ground state.", "r²SCAN can make the volume of a compound of divalent Eu 5% too small. It also binds trivalent Eu too weakly, by about 0.6 eV for each Eu atom beyond its usual error, in our test against measurement."], "caution": "The crystal's structure or ground state is in some doubt; see the notes after the results.", "values": {"mean_charges_e": {"Eu": 1.09, "In": -1.96, "N": -1.85, "H": -0.77}, "mean_basin_volumes_Å3": {"Eu": 23.3, "In": 47.4, "N": 15.0, "H": 10.5}}, "structure": {"cell": {"a": 10.131}, "sites": [["Eu", "24e", 0.242, 0, 0], ["In", "8c", 0.25, 0.25, 0.25], ["N", "4a", 0, 0, 0], ["H", "4b", 0.5, 0.5, 0.5]], "relaxed_in": "r²SCAN+rVV10", "starting_structure": "a guess, made by putting other elements into another crystal's structure, and relaxing or resizing it with learned potentials"}, "ground_state": {"method": "r²SCAN+rVV10", "program": "our DFT code", "energy_above_hull_meV_per_atom": 0, "magnetic_order": "antiferromagnetic", "kind_of_order_is_decided_in_this_method": false}, "notes_on_the_results": {"notes": ["The remaining notes are on the crystal's structure and ground state.", "The magnetic order is undecided, since the lowest states are too close to rank with confidence.", "In its magnetic order, a distortion strains the crystal by up to 1.7% and shifts atoms by up to 0.02 Å, which is averaged out in the structure that is given.", "r²SCAN puts europium's filled 4f states too high, which often closes a gap. In that functional the crystal's electrons nearly fill whole bands, so the real one may well be a semiconductor.", "r²SCAN+rVV10 can choose the wrong magnetic order in a metal."]}, "run_times": {"this_property": ["Our DFT code, r²SCAN+rVV10 single point with Bader charges (20 atoms, 216 k-points, spin-polarised): 73 s on 16 vCPUs (Intel Xeon)."]}}